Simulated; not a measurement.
{"material": "amorphous Hf₈₁Zr₁₉ oxynitride with 48% N", "family": "amorphous high-κ oxides", "design": {"base": "Hf", "second": "Zr", "second_percent": 19, "third": null, "third_percent": 0, "fourth": null, "fourth_percent": 0, "nitrogen": 48}, "nominal_atomic_percent": {"Hf": 31.0, "N": 29.63, "O": 32.1, "Zr": 7.27}, "method": "One cell of this glass, which learned potentials quenched from the melt and DFT then relaxed. One cell's values scatter about the glass's. Springs kept the hot anions from pairing. So fast a quench leaves more disorder than a real glass has, and the composition may really crystallise or unmix. VASP then calculated the cells in r²SCAN+rVV10 at one k-point, without spin. A cell counts as relaxed if no force is over 0.15 eV/Å. A learned potential proposes how the ions follow a strain or a field, and directions in which it slides are pinned. That can leave one cell's modulus a fifth too high. The moduli are Voigt's averages, an upper bound. Neighbours are counted within 1.32 times the cation's usual distance to its three nearest anions, and their means are over the cations. The mean bond length averages each kind of bond's median. The formation energy is from the elements' crystals and molecules, whose runs had their own cutoff and k-meshes, with no correction. The electrons' responses are plain r²SCAN's. The spectrum is of independent electrons on a finer mesh, with the empty bands raised by HSE06's shift. Tauc's line is fitted where α is 30,000 to 200,000 per cm, and no gap is given where it ends well below the cells' lowest transitions. The index is at 633 nm, from ε∞ in a finite field, with that spectrum's dispersion.", "check_against_measurements": {"summary": "Against measurements on dense films and bulk glasses of oxides and oxynitrides, this method's mean error, and its root-mean-square error in a change, were: density 1% low and 5% (45 cases); Young's modulus 18% low and 21% (29 cases); index 1% high and 3% (34 cases); dielectric constant κ 3% low and 37% (76 cases); Tauc gap 13% low and 23% (31 cases, and 1 with no value). Over amorphous materials of all sorts, they were 1% high and 2% for 50 bond lengths, and 1% high and 13% for 53 coordination numbers. No formation energy or thermal conductivity was compared.", "properties": {"density": {"bar": "met", "least_change_taken_as_resolved": "12%"}, "Young's modulus": {"bar": "missed, with an error in a change of 21% (23% among films), against a bar of 11% and 64% for predicting no change", "least_change_taken_as_resolved": "26%"}, "refractive index": {"bar": "missed, with an error in a change of 4.1% among films, against a bar of 3.5% and 19% for predicting no change", "least_change_taken_as_resolved": "7%"}, "dielectric constant κ": {"bar": "missed, with an error in a change of 37% (45% among films), against a bar of 15% and 90% for predicting no change", "least_change_taken_as_resolved": "57%"}, "Tauc gap": {"bar": "missed, with an error in a change of 23%, against a bar of 9% and 39% for predicting no change", "least_change_taken_as_resolved": "26%"}, "mean bond length": {"bar": "missed, with an error in a change of 2.7% among films, against a bar of 2% and 22% for predicting no change", "least_change_taken_as_resolved": "4%"}, "mean coordination number": {"bar": "missed, with an error in a change of 13% (15% among films), against a bar of 10% and 69% for predicting no change", "least_change_taken_as_resolved": "17%"}}}, "atoms_in_the_cell": {"Hf": 32, "N": 30, "O": 33, "Zr": 7}, "density_g_per_cm3": 9.475, "youngs_modulus_gpa": 155.85, "mean_coordination": 6.128, "mean_bond_length_angstrom": 2.145, "formation_energy_ev_per_atom": -2.741, "static_dielectric_constant": 30.519, "refractive_index": 2.537, "tauc_gap_ev": 3.068, "bulk_modulus_gpa": 143.879, "shear_modulus_gpa": 59.058, "electronic_dielectric_constant": 6.001, "hse06_gap_between_levels_at_gamma_ev": 2.978, "failures": [], "structure_from_the_learned_potential": {"cubic_cell_side_angstrom": 10.862, "positions_angstrom": {"Hf": [[6.743, 9.564, 8.538], [4.479, 6.397, 5.506], [3.743, 9.769, 6.65], [1.249, 1.635, 7.577], [2.026, 5.043, 2.249], [6.394, 8.296, 3.58], [8.564, 8.533, 0.479], [6.269, 0.207, 0.766], [7.823, 6.104, 5.519], [9.763, 2.43, 5.385], [5.127, 6.124, 1.471], [10.703, 2.656, 2.206], [7.703, 3.456, 0.423], [4.56, 4.26, 9.495], [0.992, 7.659, 0.995], [9.728, 10.165, 6.854], [9.1, 1.021, 9.757], [4.817, 3.635, 6.485], [8.211, 0.356, 3.376], [4.786, 0.509, 3.585], [9.503, 6.986, 8.08], [1.238, 7.778, 6.372], [3.12, 8.104, 3.272], [3.524, 7.115, 9.024], [1.278, 9.736, 9.251], [0.26, 5.268, 5.033], [6.459, 6.513, 8.944], [1.614, 4.595, 7.684], [8.463, 5.86, 2.485], [0.243, 10.622, 1.355], [7.673, 3.723, 8.212], [2.791, 1.696, 1.104]], "N": [[2.911, 2.88, 6.885], [8.023, 7.594, 9.663], [10.65, 0.358, 8.482], [4.854, 6.315, 10.352], [10.592, 9.121, 0.002], [10.847, 5.644, 8.814], [5.74, 2.692, 8.035], [4.67, 5.385, 7.623], [0.967, 3.799, 3.629], [4.863, 6.799, 3.447], [1.25, 1.166, 2.645], [1.385, 9.128, 2.534], [3.187, 8.179, 5.333], [9.057, 3.142, 9.607], [7.875, 5.674, 7.576], [0.668, 1.27, 5.58], [3.248, 0.167, 4.947], [9.784, 1.296, 0.861], [5.26, 8.105, 8.288], [8.28, 7.422, 3.889], [0.996, 6.613, 3.468], [6.161, 4.812, 5.138], [5.46, 10.719, 7.221], [2.687, 0.18, 8.082], [1.973, 5.893, 6.194], [0.17, 3.696, 6.437], [0.183, 9.313, 5.368], [10.059, 6.818, 5.977], [8.766, 0.478, 5.396], [6.644, 4.506, 9.952]], "O": [[7.941, 0.524, 8.03], [6.221, 7.53, 5.537], [9.432, 4.297, 1.286], [1.81, 0.262, 0.033], [5.542, 2.115, 4.988], [3.011, 6.86, 1.616], [7.057, 1.719, 10.66], [1.06, 2.996, 9.078], [7.859, 10.203, 10.334], [2.713, 5.197, 9.375], [3.695, 2.276, 3.129], [7.314, 9.737, 1.968], [3.869, 2.459, 10.288], [6.585, 1.468, 2.509], [1.459, 3.329, 0.984], [6.758, 4.581, 2.071], [8.074, 2.814, 6.434], [8.276, 8.869, 7.288], [3.706, 4.374, 4.668], [6.973, 7.171, 1.628], [9.75, 7.249, 1.667], [4.389, 0.513, 1.48], [9.053, 4.88, 4.236], [4.659, 9.381, 2.952], [2.48, 8.527, 7.839], [6.516, 10.437, 4.443], [5.315, 10.564, 9.908], [2.23, 8.163, 10.29], [9.769, 10.013, 2.91], [0.843, 5.673, 0.755], [4.071, 4.439, 1.865], [9.162, 2.215, 3.451], [0.02, 8.584, 7.987]], "Zr": [[2.291, 2.615, 4.752], [5.382, 3.736, 3.532], [10.313, 8.083, 3.82], [6.904, 1.019, 6.272], [4.461, 1.108, 8.735], [0.0, 4.263, 10.238], [1.355, 10.621, 4.262]]}}, "structure_relaxed_by_dft": {"cubic_cell_side_angstrom": 10.855, "positions_angstrom": {"Hf": [[6.732, 9.572, 8.538], [4.414, 6.371, 5.487], [3.794, 9.687, 6.713], [1.282, 1.604, 7.586], [2.036, 5.034, 2.238], [6.377, 8.309, 3.615], [8.531, 8.531, 0.513], [6.254, 0.222, 0.758], [7.798, 6.101, 5.515], [9.759, 2.445, 5.369], [5.123, 6.136, 1.478], [10.682, 2.675, 2.182], [7.683, 3.414, 0.431], [4.556, 4.252, 9.51], [0.968, 7.643, 0.998], [9.702, 10.166, 6.87], [9.096, 1.004, 9.763], [4.852, 3.645, 6.473], [8.215, 0.381, 3.347], [4.767, 0.5, 3.613], [9.486, 6.999, 8.092], [1.232, 7.782, 6.371], [3.113, 8.124, 3.254], [3.484, 7.091, 9.032], [1.274, 9.715, 9.259], [0.258, 5.271, 5.025], [6.442, 6.534, 8.949], [1.656, 4.564, 7.654], [8.449, 5.84, 2.463], [0.241, 10.616, 1.36], [7.709, 3.748, 8.222], [2.794, 1.685, 1.108]], "N": [[2.944, 2.855, 6.885], [8.015, 7.599, 9.664], [10.661, 0.354, 8.481], [4.84, 6.303, 10.338], [10.574, 9.115, 0.007], [0.003, 5.664, 8.797], [5.775, 2.682, 8.013], [4.639, 5.381, 7.61], [0.962, 3.792, 3.613], [4.843, 6.816, 3.44], [1.256, 1.171, 2.653], [1.35, 9.118, 2.538], [3.183, 8.162, 5.333], [9.062, 3.128, 9.632], [7.855, 5.699, 7.576], [0.693, 1.298, 5.585], [3.259, 0.139, 4.962], [9.725, 1.27, 0.901], [5.214, 8.126, 8.263], [8.248, 7.4, 3.874], [1.008, 6.614, 3.47], [6.172, 4.796, 5.083], [5.482, 10.723, 7.22], [2.708, 0.143, 8.098], [1.99, 5.898, 6.19], [0.178, 3.713, 6.439], [0.168, 9.318, 5.372], [10.047, 6.837, 5.958], [8.773, 0.502, 5.381], [6.644, 4.497, 9.949]], "O": [[7.98, 0.498, 8.015], [6.188, 7.512, 5.544], [9.423, 4.287, 1.279], [1.796, 0.262, 0.041], [5.554, 2.104, 4.987], [3.004, 6.866, 1.614], [7.029, 1.708, 10.58], [1.065, 2.995, 9.057], [7.841, 10.181, 10.325], [2.705, 5.169, 9.385], [3.708, 2.27, 3.127], [7.291, 9.744, 1.962], [3.88, 2.443, 10.285], [6.606, 1.541, 2.456], [1.467, 3.315, 0.976], [6.75, 4.587, 2.049], [8.092, 2.834, 6.446], [8.253, 8.858, 7.284], [3.716, 4.361, 4.656], [6.974, 7.168, 1.602], [9.744, 7.233, 1.672], [4.384, 0.503, 1.493], [9.072, 4.882, 4.214], [4.654, 9.385, 2.964], [2.453, 8.511, 7.847], [6.525, 10.451, 4.426], [5.311, 10.563, 9.896], [2.21, 8.145, 10.292], [9.739, 9.994, 2.916], [0.836, 5.655, 0.771], [4.081, 4.439, 1.855], [9.167, 2.227, 3.451], [0.001, 8.595, 7.97]], "Zr": [[2.296, 2.623, 4.736], [5.413, 3.69, 3.491], [10.279, 8.08, 3.835], [6.916, 1.039, 6.272], [4.474, 1.12, 8.711], [0.018, 4.273, 10.214], [1.358, 10.623, 4.28]]}}, "run_times": ["melt and quench on the learned potential PET-MAD-S 1.6 (with VASP's single points, to correct its pressure), 6 runs (99 to 102 atoms): 3,273 to 5,689 s each on 4 vCPUs (Intel Xeon).", "r²SCAN+rVV10 relaxation in VASP, 6 runs (99 to 102 atoms): 410 to 869 s each on 16 vCPUs (AMD EPYC, Intel Xeon).", "r²SCAN response to a field in VASP, 4 runs (99 to 102 atoms): 1,796 to 2,639 s each on 16 vCPUs (AMD EPYC).", "r²SCAN+rVV10 force constants in VASP, 4 runs (99 to 102 atoms): 928 to 1,230 s each on 16 vCPUs (AMD EPYC).", "r²SCAN+rVV10 elastic constants in VASP, 6 runs (99 to 102 atoms): 1,084 to 1,885 s each on 16 vCPUs (AMD EPYC).", "HSE06 levels in VASP, 4 runs (99 to 102 atoms): 224 to 376 s each on 16 vCPUs (AMD EPYC, Intel Xeon).", "r²SCAN optical spectrum in VASP, 4 runs (99 to 102 atoms): 670 to 1,229 s each on 16 vCPUs (AMD EPYC)."]}